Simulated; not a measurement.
{"formula": "Y3ReC3", "space_group": "Cmcm", "property": "electric field gradients and quadrupole couplings", "method": {"name": "r²SCAN", "program": "dft", "known_error": "In our tests on 74 crystals, none a known magnet or with a U, 83 quadrupole couplings lay typically 10% from the measured ones, but small ones can be far off, and in four salts with nearly degenerate d orbitals Fe's Mössbauer splittings were mostly 1.6 to 3 times too large."}, "notes": ["The gradients are for atoms at rest. Vzz is the tensor's principal value of largest size. A coupling is the size of eQVzz/h, for the isotope's tabulated quadrupole moment Q (Stone, IAEA, INDC(NDS)-0833, 2021). A site's number counts its element's sites in the structure's order. The gradients are calculated with harder PAW data than usual, which can change the gradients at elements other than Re by about a tenth.", "Spin–orbit coupling is left out, which can move the gradients at and beside Re. In our tests it moved some heavy elements' by next to nothing, and Bi's in Bi₂Se₃ by over half.", "The gradients are those of the magnetic state, whose order, uneven filling of the orbitals or slight distortion can give a site a gradient or an asymmetry that the structure's symmetry forbids. Where it makes a site's atoms differ, the largest is given. An NQR line leaves out the hyperfine field of that order, which would split it."], "caution": "Some of these results are doubtful; see the notes after them.", "structure": {"cell": {"a": 8.694, "b": 10.486, "c": 5.153}, "sites": [["Y", "4c", 0, 0.109, 0.25], ["Y", "8g", 0.2117, 0.3823, 0.25], ["Re", "4c", 0, 0.6931, 0.25], ["C", "4c", 0, 0.8759, 0.25], ["C", "8g", 0.2048, 0.6225, 0.25]], "relaxed_in": "r²SCAN", "starting_structure": "a calculated one from the Alexandria database"}, "values": {"sites": {"Y1": {"Vzz_1e21_V_per_m2": 3.11, "asymmetry": 0.41}, "Y2": {"Vzz_1e21_V_per_m2": -4.47, "asymmetry": 0.73}, "Re": {"Vzz_1e21_V_per_m2": 44.5, "asymmetry": 0.91, "Vzz_axis": "along c", "isotope": "187Re", "quadrupole_coupling_size_MHz": 2089, "highest_NQR_line_MHz": 561}, "C1": {"Vzz_1e21_V_per_m2": 2.69, "asymmetry": 0.78}, "C2": {"Vzz_1e21_V_per_m2": -2.83, "asymmetry": 0.44}}}, "ground_state": {"method": "r²SCAN", "program": "dft", "energy_above_hull_meV_per_atom": 0, "magnetic_order": "antiferromagnetic"}, "notes_on_the_results": {"notes": ["By Löwdin's projections, Re's d orbitals hold 5.61 electrons, and dxy + dx²−y² − (dxz + dyz)/2 − dz² is −0.31, with z along the axis of Vzz. These counts move charge from anions to cations, so they compare only between sites with like neighbours, and to about 0.03 electron. A positive imbalance makes Vzz more positive, but uneven p orbitals, which aren't counted, often outweigh it.", "At Y1, Y2, C1 and C2, a coarser mesh of k-points may change the gradient by up to a quarter, or by 0.04 × 10²¹ V/m² where it is small.", "Where the asymmetry is near 1, Vzz's sign and axis say little.", "The remaining notes are on the crystal's structure and ground state.", "Each spin is spread over several atoms or lies between them. The spin density's absolute value adds up to 0.64 μB per formula unit, and the moments within atomic spheres, without their signs, to 0.14. The state that counts as parallel spins has a net moment of 0.46 μB per formula unit. DFT often gives a metal weak moments that the real one lacks, so this one's may not be real.", "Another opposed order of its spins, which wasn't relaxed, may lie as low, and would have somewhat different moments and bands."]}, "run_times": {"this_property": ["r²SCAN single point with electric field gradients, 2 runs (28 atoms, spin-polarised, 800 eV cutoff): 5.6 min (108 k-points) and 8.1 min (224 k-points) on 16 vCPUs (Intel Xeon).", "r²SCAN single point (28 atoms, 180 k-points, spin-polarised): 4.8 min on 4 vCPUs (Intel Xeon).", "Together these used 4.0 vCPU-hours."]}}